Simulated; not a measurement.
{"formula": "Mg2Zn3SeS4", "space_group": "I-4m2", "property": "point defect", "of": {"defect": "N on S's site", "site": ["S", "4f", 0, 0.5, 0.6403]}, "method": {"name": "DD-RSH-CAM supercell at one k-point, with the atoms held where r²SCAN left them after a search in PBEsol, and corrected for its size", "program": "VASP 6.6.1, with our DFT code for the band gap and the permittivities, and pydefect 0.10.1 for the correction", "known_error": "Four deep acceptors' levels were 0.4 to 1.2 eV deeper than measured."}, "notes": ["Only the nearest neighbours are listed, so longer bonds may be left out.", "The remaining notes are on the crystal's structure and ground state.", "The gap in r²SCAN is typically 20 to 30% too narrow, by our tests."], "caution": "Some of these results are doubtful; see the notes after them.", "values": {"host_band_gap_eV": 4.25, "stable_charges": null, "transition_levels": [{"charges": "+2/0", "above_valence_band_eV": null, "below_conduction_band_eV": null}, {"charges": "0/-1", "above_valence_band_eV": 1.18, "below_conduction_band_eV": 3.07}]}, "structure": {"cell": {"a": 3.917, "c": 27.898}, "sites": [["Mg", "4e", 0, 0, 0.1925], ["Zn", "2a", 0, 0, 0], ["Zn", "4e", 0, 0, 0.4066], ["Se", "2c", 0, 0.5, 0.25], ["S", "4f", 0, 0.5, 0.0467], ["S", "4f", 0, 0.5, 0.6403]], "relaxed_in": "r²SCAN", "starting_structure": "a calculated one, made by putting other elements into a structure from the Materials Project or the Crystallography Open Database and relaxing it with the learned potential PET-OMat"}, "ground_state": {"method": "r²SCAN", "program": "our DFT code", "energy_above_hull_meV_per_atom": 41, "magnetic_order": "none"}, "notes_on_the_results": {"notes": ["Charges from +3 to −1 were calculated, in a supercell of 90 atoms whose images lie 11.7 Å apart. There, at one mean-value k-point, away from Γ, VASP relaxed 17 defect structures with PBEsol, and then, with r²SCAN, the best at each charge that the defect held. A relaxation stops, often at its first step in the second functional, once it is predicted to gain under 4 meV more in the first or 8 meV in the second, and that gain is counted. One that runs out of steps may have up to 50 meV left. The size correction (after Kumagai and Oba) uses a static permittivity of 7.5 to 7.9 by axis. Of two sites it is on the one that is lowest at a charge of −1, by 0.21 eV in PBEsol. Its other charges were started only there, and on another site its levels may differ.", "VASP then ran DD-RSH-CAM on five of the defect's structures and on the perfect cell, with the atoms held. Those are the states that were stable in r²SCAN or might become so, and the hybrid hasn't tested any other charge. The valence-band top is the perfect cell's highest level, moved by r²SCAN's step from its k-point to the true top, and the gap of 4.3 eV is DD-RSH-CAM's by our DFT code. DD-RSH-CAM's share of exact exchange falls from 100% at short range to 21% at long range, which is the inverse of the crystal's electronic permittivity, and is half way between at 0.4 Å.", "The study in r²SCAN has these doubts. The closed shell at a charge of +1 came out unstable beside a stable open one, from whose structure it wasn't started. So a lower form or spin of it may have been missed, and its energy and levels aren't settled. The hybrid ran only on its structures, so a level beside a charge of +1 isn't settled here either.", "As the Fermi level rises through the gap, the defect's charge seems to go from +2 to 0, then −1. (+2/0) isn't settled, and came out 0.76 eV above the valence-band top and 3.50 eV below the conduction-band bottom. It takes more than one electron at once, but there the charge +1 lies 0.04 eV higher, so near that a negative U isn't shown. (0/−1) lies 1.18 eV above the valence-band top and 3.07 eV below the conduction-band bottom.", "Counting from the valence-band top, the study from r²SCAN's energies, in HSE06's gap of 3.5 eV, has (+2/0) unsettled at 0.06 eV; (0/−1) at 0.84 eV. That puts (0/−1) 2.69 eV below HSE06's conduction-band bottom. That study's energy at a charge of 0 isn't plain r²SCAN's, whose self-interaction tends to spread a carrier. The trapped hole's energy is taken from its orbital, as calculated in the same structure without that carrier. Not all of that study's levels are settled.", "At a charge of −1, it has 2 Zn at 1.96 Å and 2 Mg at 2.02 Å, where S had 2 Zn at 2.36 Å and 2 Mg at 2.44 Å. At a charge of 0, with one unpaired electron and 80% of the atoms' spin on one N, it has 2 Zn at 2.01 Å and 2 Mg at 2.14 to 2.17 Å, where S had 2 Zn at 2.36 Å and 2 Mg at 2.44 Å. At a charge of +2, with one unpaired electron and 88% of the atoms' spin on one N and one S, it has 1 S at 1.70 Å, 2 Zn at 2.15 Å and 1 Mg at 2.20 Å, where S had 2 Zn at 2.36 Å and 2 Mg at 2.44 Å (of which 1 Mg is now 4.30 Å away), and lies 1.1 Å off the site, and one S atom has moved 1.1 Å towards the defect's site.", "At a charge of +2, DD-RSH-CAM leaves a force of 1.4 eV/Å, net of any in the perfect cell, on an atom, so that state might gain up to some tenths of an eV by relaxing. With self-interaction taken out, the study in r²SCAN traps a hole 0.84 eV from the valence-band top, at a charge of 0. Methods can differ by half an eV or more on such a carrier, even on one structure."]}, "run_times": {"this_property": ["Our DFT code, r²SCAN DFPT permittivity and Born charges with their ground state (10 atoms, 81 k-points, further k-points of its own for the field's response): 20 s on 16 vCPUs (AMD EPYC).", "Our DFT code, RPA@r²SCAN dielectric matrix at one q-point with its ground state (10 atoms, 9 k-points, 893 empty bands, 150 eV screening cutoff): 32 s on 16 vCPUs (AMD EPYC).", "Our DFT code, DD-RSH-CAM single point (10 atoms, 49 k-points): 41 s on 16 vCPUs (AMD EPYC).", "Our DFT code, DD-RSH-CAM's screened stand-in single point with band energies (10 atoms, 49 k-points, bands at 2 k-points): 58 s on 16 vCPUs (AMD EPYC).", "Our DFT code, r²SCAN single point (10 atoms, 49 k-points): 7 s on 4 vCPUs (AMD EPYC).", "Our DFT code, HSE06 single point with band energies (10 atoms, 49 k-points, bands at 2 k-points): 62 s on 16 vCPUs (AMD EPYC).", "Our DFT code, r²SCAN single point with band energies (10 atoms, 144 k-points, bands at 4 k-points): 10 s on 4 vCPUs (AMD EPYC).", "Our DFT code, r²SCAN DFPT Γ-point phonons, permittivity and Born charges with their ground state (10 atoms, 81 k-points, further k-points of its own for the field's response): 51 s on 4 vCPUs (AMD EPYC 9R45).", "pydefect, finite-size charge corrections, 30 runs: 2 to 5 s each on 4 vCPUs (AMD EPYC), summing to 84 s.", "Its runs, timed or not, include those on the perfect crystal, and the semilocal search for the defect's structures."]}}